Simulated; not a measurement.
{"formula": "Ga8SbAs7", "space_group": "F-43m", "property": "piezoelectric response", "method": {"name": "r²SCAN, from the Berry phases and stresses of strained cells, the Born charges and the vibrations at Γ, at 0 K", "program": "dft", "known_error": "In our tests of r²SCAN on three crystals like wurtzite, d₃₃ was 2 to 20% from the measured one, and a soft crystal's coefficients, or those whose electrons' and atoms' parts largely cancel, can be much further off."}, "notes": ["The coefficients are the independent ones of one domain, in Voigt's notation, with x along a and y in the plane of a and b. e is for a held strain, and d for a free crystal.", "The values leave out spin–orbit coupling.", "The remaining notes are on the crystal's structure and ground state.", "With spin–orbit coupling a gap in r²SCAN is usually too narrow, so it needn't be nearer the real one than the gap without."], "caution": "Some of these results are doubtful; see the notes after them.", "values": {"largest_longitudinal_e_C_per_m2": 0.31, "largest_longitudinal_d_pC_per_N": 2.7, "largest_shear_d_pC_per_N": 4.7, "size_of_hydrostatic_d_pC_per_N": 0.0, "largest_longitudinal_g_mV_m_per_N": 20.9, "largest_thickness_coupling_k2_percent": 0.5, "largest_shear_thickness_coupling_k2_percent": 1.0, "largest_clamped_film_e31f_C_per_m2": 0.27, "largest_harvesting_figure_GPa": 0.6, "e_C_per_m2": {"e14": 0.27}, "d_pC_per_N": {"d14": 4.7}, "elastic_constants_GPa": {"C11": 112, "C12": 48.0, "C44": 57.2}}, "structure": {"cell": {"a": 11.455}, "sites": [["Ga", "16e", 0.1295, 0.1295, 0.1295], ["Ga", "16e", 0.6247, 0.6247, 0.6247], ["Sb", "4a", 0, 0, 0], ["As", "4b", 0.5, 0.5, 0.5], ["As", "24g", 0.0001, 0.25, 0.25]], "relaxed_in": "r²SCAN", "starting_structure": "an ordered model of a disordered alloy, made by putting other elements into a structure from the Materials Project or the Crystallography Open Database and relaxing it with the learned potential PET-OMat"}, "ground_state": {"method": "r²SCAN", "program": "dft", "energy_above_hull_meV_per_atom": 18, "magnetic_order": "none"}, "notes_on_the_results": {"notes": ["The longitudinal e is largest in size along [111], at +0.31 C/m². Of that, +0.92 comes from the electrons with the atoms held, and −0.61 from the atoms' shifts, to which the vibration at 260 cm⁻¹ (52% Ga and 45% As, by kinetic energy) gives −0.59.", "A plate's most nearly longitudinal thickness vibration has a coupling k² of up to 0.5%, with the plate's normal along [111]. Along it, the static permittivity with the cell held is 14.4, and the stiffness against stretching is 145 GPa. A shear thickness vibration's k² is up to 1.0%, with the normal along [110]. Its motion is along (x, y, z) = (0.00, 0.00, 1.00), with an e of 0.27 C/m² in size and a stiffness at zero field of 57.2 GPa. The static permittivity along that normal is 14.4.", "In a film that its substrate holds in the plane, the transverse coefficient e₃₁,f, which is the charge on its faces for a stretch in the plane, is up to 0.27 C/m² in size, with the film's normal along [001]. With that normal, e₃₁,f is −0.27 C/m² for a stretch along (x, y, z) = (0.71, −0.71, 0.00), against +0.27 for one across that. Of the −0.27, −0.80 comes from the electrons with the atoms held, and +0.53 from the atoms' shifts, to which the vibration at 260 cm⁻¹ (52% Ga and 45% As, by kinetic energy) gives +0.51. The harvesting figure e₃₁,f²/ε is up to 0.6 GPa, with the normal along [001], where the film's relative permittivity is 14.4.", "In size, the largest longitudinal d is 2.7 pC/N, along [111]. The largest voltage coefficient g of a plate with electrodes on its faces, which is d over the free crystal's permittivity, both along its normal, is 20.9 mV m/N, along [111]. The largest shear coefficient of any cut is 4.7 pC/N in size, with the field along [001], and the shear in the plane normal to the field. The crystal isn't polar, so an equal pressure on all sides gives no polarisation.", "The electrons' and the atoms' parts largely cancel, so e and the figures that follow from it are rough.", "The remaining notes are on the crystal's structure and ground state.", "Without spin–orbit coupling, a narrow gap in r²SCAN of a compound of Sb, Te, Hg or Tl can be too wide as well as too narrow."]}, "run_times": {"this_property": ["r²SCAN DFPT Γ-point phonons, permittivity and Born charges with their ground state (16 atoms, 5×5×5 k-mesh, 5×5×5 k-mesh for the density and further k-points of its own for the field's response): 2.5 min on 16 vCPUs (AMD EPYC).", "r²SCAN single point with Berry-phase polarisation, 3 runs (16 atoms, 6×6×6 k-mesh): 55 to 97 s each on 16 vCPUs (AMD EPYC), summing to 4.0 min.", "Together these used 1.7 vCPU-hours."]}}